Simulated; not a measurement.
{"formula": "Cu2WTe4", "space_group": "I-42m", "property": "Seebeck coefficient against doping and temperature", "of": {"carriers": "electrons"}, "method": {"name": "Boltzmann equation at a constant relaxation time, on r²SCAN's bands with spin–orbit coupling and without rVV10", "program": "The DFT code and BoltzTraP2 26.3.1", "known_error": "In our tests on 18 doped crystals with gaps under 1 eV in r²SCAN, it missed 76 measured coefficients by 24 μV/K in the median, and nine in ten by under 100."}, "notes": ["BoltzTraP2 interpolated the bands from 141 k-points that symmetry leaves distinct, and misses further points near the edges by about 2 meV.", "The undoped values hang on the gap, and the coefficient above all on the assumption that electrons and holes have the same relaxation time. At 300 K they hold only for a perfect crystal, since a real one's defects can outnumber so few carriers. At 300 K the coefficient can be tens of μV/K off, since the sums count no state over 18 kT from the Fermi level.", "Each mass is that of one parabolic band with as many electrons and the same conductivity or Seebeck coefficient. Those are of the electrons alone, and count the undoped crystal's own among them.", "The values without an axis are for grains of all orientations side by side.", "While one sign of carrier conducts, the coefficient depends on how the relaxation time changes with energy, and not on its length. The second set of values has scattering in proportion to the density of states, which in doped crystals missed measurements by more, nearly always falling short, and sometimes had the wrong sign.", "Doping only moves the Fermi level in the static crystal's bands, which is crude at 10²¹ per cm³. Phonon drag and polarons are left out, and whether the crystal can be so doped or so heated isn't calculated.", "The remaining notes are on the crystal's structure and ground state.", "r²SCAN+rVV10 puts Cu's and Ag's filled d levels too high, so such a compound's gap is typically 0.6 to 1.1 eV too narrow, and can close.", "With spin–orbit coupling a gap in r²SCAN+rVV10 is usually too narrow, so it needn't be nearer the real one than the gap without."], "caution": "Some of these results are doubtful; see the notes after them.", "values": {"net_doping_per_cm3": [1e+18, 1e+19, 1e+20, 1e+21], "seebeck_coefficient_microvolt_per_K": {"300 K": [-543, -349, -187, -104], "600 K": [-484, -512, -326, -169], "900 K": [204, -171, -380, -204]}, "seebeck_coefficient_with_scattering_by_density_of_states_microvolt_per_K": {"300 K": [-447, -252, -79, -19], "600 K": [-182, -373, -190, -65], "900 K": [349, 156, -248, -114]}, "seebeck_coefficient_by_axis_microvolt_per_K": {"a": {"300 K": [-575, -381, -215, -95], "600 K": [-434, -519, -330, -158], "900 K": [265, -95, -373, -195]}, "c": {"300 K": [-499, -304, -132, -143], "600 K": [-620, -496, -315, -198], "900 K": [-165, -436, -398, -224]}}, "conductivity_over_relaxation_time_1e18_per_ohm_m_s": {"300 K": [0.02, 0.19, 1.7, 12], "600 K": [0.017, 0.14, 1.3, 11], "900 K": [0.21, 0.2, 1.1, 9.9]}, "conductivity_over_relaxation_time_by_axis_1e18_per_ohm_m_s": {"a": {"300 K": [0.017, 0.17, 1.7, 15], "600 K": [0.019, 0.14, 1.4, 12], "900 K": [0.27, 0.23, 1.2, 10]}, "c": {"300 K": [0.025, 0.24, 1.8, 7.4], "600 K": [0.014, 0.12, 1.1, 9.1], "900 K": [0.088, 0.13, 0.97, 8.9]}}, "undoped_seebeck_coefficient_microvolt_per_K": {"300 K": 513, "600 K": 320, "900 K": 242}, "undoped_seebeck_coefficient_with_scattering_by_density_of_states_microvolt_per_K": {"300 K": 704, "600 K": 473, "900 K": 358}, "undoped_seebeck_coefficient_by_axis_microvolt_per_K": {"a": {"300 K": 712, "600 K": 395, "900 K": 296}, "c": {"300 K": -158, "600 K": -133, "900 K": -114}}, "undoped_conductivity_over_relaxation_time_1e18_per_ohm_m_s": {"300 K": 8.1e-06, "600 K": 0.014, "900 K": 0.22}, "undoped_conductivity_over_relaxation_time_by_axis_1e18_per_ohm_m_s": {"a": {"300 K": 9.3e-06, "600 K": 0.018, "900 K": 0.29}, "c": {"300 K": 5.6e-06, "600 K": 0.0059, "900 K": 0.087}}, "undoped_carriers_of_each_sign_per_cm3": {"300 K": 120000000000000.0, "600 K": 2.5e+17, "900 K": 4.8e+18}, "fermi_level_above_the_conduction_band_bottom_eV": {"300 K": [-0.09, -0.03, 0.04, 0.15], "600 K": [-0.27, -0.15, -0.03, 0.12], "900 K": [-0.36, -0.3, -0.13, 0.07]}, "conductivity_mass_in_electron_masses": {"300 K": [1.4, 1.5, 1.7, 2.3], "600 K": [2.1, 2.1, 2.1, 2.5], "900 K": [2.6, 2.6, 2.6, 2.9]}, "seebeck_mass_in_electron_masses": {"300 K": [1.5, 1.5, 1.8, 3.8], "600 K": [2.7, 2.7, 2.9, 3.6], "900 K": [3.1, 3.1, 3.2, 3.3]}, "highest_power_factor_over_relaxation_time_1e10_W_per_m_K2_s": {"300 K": 13, "600 K": 32, "900 K": 41}, "doping_at_that_power_factor_per_cm3": {"300 K": 1e+21, "600 K": 1e+21, "900 K": 1e+21}, "seebeck_coefficient_at_that_power_factor_microvolt_per_K": {"300 K": -104, "600 K": -169, "900 K": -204}, "gap_of_these_bands_eV": 0.64}, "structure": {"cell": {"a": 5.728, "c": 11.866}, "sites": [["Cu", "4c", 0, 0.5, 0], ["W", "2a", 0, 0, 0], ["Te", "8i", 0.2509, 0.2509, 0.1326]], "relaxed_in": "r²SCAN+rVV10", "starting_structure": "a calculated one from the Alexandria database"}, "ground_state": {"method": "r²SCAN+rVV10", "program": "dft", "energy_above_hull_meV_per_atom": 34, "magnetic_order": "none"}, "notes_on_the_results": {"notes": ["The undoped crystal's own electrons and holes change the coefficient by 10 μV/K or more up to 10¹⁸ per cm³ at 600 K and up to 10¹⁹ at 900 K, and the second set's often at heavier doping and lower temperature too. Those values, of which some even have their sign reversed, hang on the gap, and on giving electrons and holes the same relaxation time. r²SCAN usually makes a gap too narrow. HSE06 gives these bands a gap of 0.95 eV.", "The bands have a gap of 0.64 eV, against a gap of 0.78 eV without spin–orbit coupling.", "Within 0.3 eV of their bottom, the conduction bands have minima at the zone-boundary point k = (0, 0, 1) (one valley), at a point near k = (0.08, 0.08, 1) (one valley, in one spin–orbit branch, 0.14 eV higher), at a point near k = (0.38, 0.38, 0) (4 valleys, in one spin–orbit branch, 0.20 eV higher) and at the zone-boundary point k = (0.5, 0.5, 0) (2 valleys, in one spin–orbit branch, 0.22 eV higher). Here k is in the reciprocal axes of the conventional cell. Valleys with a barrier of under 15 meV between them count as one. Where the coupling parts the spins, a valley that is named for a point may lie beside it.", "The highest power factor is sought among the dopings of 10¹⁷ to 10²¹ per cm³ that give the coefficient the carriers' own sign, and leave the Fermi level within 0.5 eV of the gap. At 300, 600 and 900 K it is still rising at one of those limits.", "The remaining notes are on the crystal's structure and ground state.", "An estimate puts this formula's other structure higher. It rests on a stored DFT result in the DFT code's r²SCAN+rVV10."]}, "run_times": {"this_property": ["r²SCAN single point, 2 runs (7 atoms): 8 s (75 k-points) and 13 s (200 k-points) on 4 vCPUs (AMD EPYC).", "r²SCAN single point with band energies, 2 runs (7 atoms, 147 k-points): 11 s (bands at 7 k-points) and 24 s (bands at 71 k-points) on 4 vCPUs (AMD EPYC).", "r²SCAN+SOC single point with band energies, 3 runs (7 atoms, 5×5×5 k-mesh): from 19 s (bands at 27 k-points) to 64 s (bands at 108 k-points) on 16 vCPUs (Intel Xeon), summing to 1.7 min.", "BoltzTraP2, band interpolation and Boltzmann transport (7 atoms, 16 bands, 141 irreducible k-points): 6 s on 4 vCPUs (AMD EPYC).", "BoltzTraP2, band interpolation and search for valleys (7 atoms, 16 bands, 141 irreducible k-points): 3 s on 4 vCPUs (AMD EPYC).", "Together these used 32 vCPU-minutes."]}}